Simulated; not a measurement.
{"formula": "(NH4)2Fe(C2O4)Cl3·2H2O", "space_group": "P2_1/m", "property": "altermagnetism and spin splitting", "method": {"name": "r²SCAN+U+rVV10 (U = 2.5 eV on Fe)", "program": "dft", "known_error": "Its classing of a given order agreed with a second analysis for all 137 antiferromagnets in our tests, so it is as sure as the calculated order and structure."}, "notes": ["These values belong to the calculated collinear order, which may well not be the real one, and another order would have others.", "The remaining notes are on the crystal's structure and ground state.", "In our tests on oxides, the gap in r²SCAN with a U missed measured ones by 0.5 eV on average, and was about as often too wide as too narrow.", "r²SCAN+U+rVV10 can choose the wrong magnetic order, or give one to a crystal that really has none."], "caution": "The crystal's structure or ground state is in some doubt; see the notes after the results.", "values": {"is_altermagnet": false, "largest_spin_moment_within_a_sphere_μB": 3.99}, "structure": {"cell": {"a": 8.801, "b": 7.416, "c": 9.122, "beta": 100.65}, "sites": [["N", "2e", 0.1567, 0.25, 0.4097], ["N", "2e", 0.5438, 0.25, 0.0734], ["H", "2e", 0.0662, 0.25, 0.4666], ["H", "2e", 0.2665, 0.25, 0.4789], ["H", "2e", 0.4655, 0.25, 0.6738], ["H", "2e", 0.5472, 0.25, 0.5381], ["H", "2e", 0.4491, 0.25, 0.1233], ["H", "2e", 0.5056, 0.25, 0.9606], ["H", "4f", 0.0654, 0.6407, 0.9009], ["H", "4f", -0.1517, 0.6382, 0.6569], ["H", "4f", 0.3919, 0.6351, 0.8934], ["Fe", "2e", 0.8802, 0.25, 0.8081], ["C", "4f", 0.1944, 0.1457, 0.8165], ["O", "2e", 0.4466, 0.25, 0.5663], ["O", "2e", 0.9439, 0.25, 0.0407], ["O", "4f", 0.062, 0.0718, 0.8133], ["O", "4f", 0.3183, 0.0679, 0.8213], ["Cl", "2e", 0.8355, 0.25, 0.5433], ["Cl", "4f", 0.2856, 0.5125, 0.1769]], "relaxed_in": "r²SCAN+U+rVV10 (U = 2.5 eV on Fe)", "starting_structure": "a measured one from the Crystallography Open Database"}, "ground_state": {"method": "r²SCAN+U+rVV10", "program": "dft", "energy_above_hull_meV_per_atom": 59, "magnetic_order": "antiferromagnetic"}, "notes_on_the_results": {"notes": ["In the calculated order, spins are opposed in all of the Fe–Fe pairs at 5.27 Å and in all at 7.36 Å. The real crystal's pattern can be another.", "It isn't an altermagnet, since an inversion takes one spin's atoms to the other's, which makes the two spins' bands the same at every k-point. None of the orders that were searched is one.", "The remaining notes are on the crystal's structure and ground state.", "The crystal's relaxation moved far from the starting structure."]}}